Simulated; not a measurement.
{"formula": "Fr2NpO3", "space_group": "Cmc2_1", "property": "electric field gradients and quadrupole couplings", "method": {"name": "r²SCAN+U (U = 1 eV on Np)", "program": "dft", "known_error": "In our tests on 74 crystals, none a known magnet or with a U, 83 quadrupole couplings lay typically 10% from the measured ones, but small ones can be far off, and in four salts with nearly degenerate d orbitals Fe's Mössbauer splittings were mostly 1.6 to 3 times too large."}, "notes": ["The gradients are for atoms at rest. Vzz is the tensor's principal value of largest size. A coupling is the size of eQVzz/h, for the isotope's tabulated quadrupole moment Q (Stone, IAEA, INDC(NDS)-0833, 2021). A site's number counts its element's sites in the structure's order.", "Spin–orbit coupling is left out, which can move the gradients at and beside Np. In our tests it moved some heavy elements' by next to nothing, and Bi's in Bi₂Se₃ by over half.", "We haven't compared a gradient at Fr with measurement, so the known error doesn't cover it.", "The remaining notes are on the crystal's structure and ground state.", "Nearly all the compounds of Fr from which the hull is built are copies of like elements' compounds, so a missing competing phase is likelier than usual.", "The ground state's moments on neptunium are the spins alone, without the orbital moments that spin–orbit coupling brings. The real moments on neptunium, and their order, may be quite different, or they may vanish.", "With spin–orbit coupling a gap in r²SCAN+U is usually too narrow, so it needn't be nearer the real one than the gap without.", "r²SCAN+U can choose the wrong magnetic order, or give one to a crystal that really has none."], "caution": "The crystal's structure or ground state is in some doubt; see the notes after the results.", "values": {"sites": {"Fr": {"Vzz_1e21_V_per_m2": 10.5, "asymmetry": 0.58}, "Np": {"Vzz_1e21_V_per_m2": null}, "O1": {"Vzz_1e21_V_per_m2": -3.29, "asymmetry": 0.15, "Vzz_axis": "towards a neighbouring Np", "isotope": "17O", "quadrupole_coupling_size_MHz": 2.04, "highest_NQR_line_MHz": 0.608}, "O2": {"Vzz_1e21_V_per_m2": 1.83, "asymmetry": 0.71, "isotope": "17O", "quadrupole_coupling_size_MHz": 1.13, "highest_NQR_line_MHz": 0.314}}}, "structure": {"cell": {"a": 11.853, "b": 7.819, "c": 6.519}, "sites": [["Fr", "8b", 0.1642, 0.1413, 0], ["Np", "4a", 0, 0.4153, 0.4726], ["O", "4a", 0, 0.1565, 0.4299], ["O", "8b", 0.1167, 0.4896, 0.7292]], "relaxed_in": "r²SCAN+U (U = 1 eV on Np)", "starting_structure": "a guess, made by putting other elements into another crystal's structure, with its cell estimated from like compounds, by learned potentials and a fit to DFT's volumes"}, "ground_state": {"method": "r²SCAN+U", "program": "dft", "energy_above_hull_meV_per_atom": 0, "magnetic_order": "ferromagnetic", "kind_of_order_is_decided_in_this_method": false}, "notes_on_the_results": {"notes": ["In 10²¹ V/m², Vzz comes out as −52.3 (asymmetry 0.65) at Np. That isn't given as a value, since the f shell may be partly filled, and this calculation can't be relied on for which of its orbitals are filled.", "By Löwdin's projections, O1's p orbital along the axis of Vzz holds 1.69 electrons, and the two across it 1.66 each on average; O2's p orbital along the axis of Vzz holds 1.66 electrons, and the two across it 1.66 each on average. These counts move charge from anions to cations, so they compare only between sites with like neighbours, and to about 0.03 electron. In our tests an imbalance of under 0.2 electron followed the gradient poorly.", "The gradients are those of the magnetic state, whose order, uneven filling of the orbitals or slight distortion can give a site a gradient or an asymmetry that the structure's symmetry forbids. Where it makes a site's atoms differ, the largest is given. Vzz runs from −9.2 to +10.5 at Fr. An NQR line leaves out the hyperfine field of that order, which would split it.", "The remaining notes are on the crystal's structure and ground state.", "The magnetic order is undecided, since the lowest states are too close to rank with confidence.", "The gap depends on the order: in r²SCAN+U and on the same k-points, another state, with opposed spins and no net moment, has a gap that is 0.08 eV wider.", "An order of the f orbitals strains the crystal by up to 0.7% and shifts atoms by up to 0.06 Å, which is averaged out in the structure that is given.", "The electrons with a U may settle in several states, and this is the lowest that a search found in this cell."]}, "run_times": {"this_property": ["r²SCAN+U single point with electric field gradients (12 atoms, 144 k-points, spin-polarised): 62 s on 16 vCPUs (AMD EPYC).", "r²SCAN+U single point (12 atoms, 144 k-points, spin-polarised): 1.8 min on 16 vCPUs (Intel Xeon).", "Together these used 45 vCPU-minutes."]}}